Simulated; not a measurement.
{"formula": "OsBe4Si", "space_group": "F-43m", "property": "electric field gradients and quadrupole couplings", "method": {"name": "r²SCAN", "program": "dft", "known_error": "In our tests on 74 crystals, 83 quadrupole couplings of various elements lay typically 10% from the measured ones, and within 25% four times in five, though small ones can be far off."}, "notes": ["The gradients are for atoms at rest. Vzz is the tensor's principal value of largest size. A coupling is the size of eQVzz/h, for the isotope's tabulated quadrupole moment Q (Stone, IAEA, INDC(NDS)-0833, 2021).", "Spin–orbit coupling is left out, which can move the gradients at and beside Os. In our tests it moved some heavy elements' by next to nothing, and Bi's in Bi₂Se₃ by over half."], "caution": "The crystal's structure or ground state is in some doubt; see the notes after the results.", "values": {"sites": {"Os": {"Vzz_1e21_V_per_m2": 0.0}, "Be": {"Vzz_1e21_V_per_m2": -0.16, "asymmetry": 0.0, "Vzz_axis": "along ⟨111⟩", "isotope": "9Be", "quadrupole_coupling_size_MHz": 0.209, "highest_NQR_line_MHz": 0.105}, "Si": {"Vzz_1e21_V_per_m2": 0.0}}}, "structure": {"cell": {"a": 6}, "sites": [["Os", "4a", 0, 0, 0], ["Be", "16e", 0.6249, 0.6249, 0.6249], ["Si", "4c", 0.25, 0.25, 0.25]], "relaxed_in": "r²SCAN", "starting_structure": "a calculated one from the Alexandria database"}, "ground_state": {"method": "r²SCAN", "program": "dft", "energy_above_hull_meV_per_atom": 0, "magnetic_order": "none"}, "notes_on_the_results": {"notes": ["Among the atoms of Be, Vzz lies along 4 different directions.", "The remaining notes are on the crystal's structure and ground state.", "The ground state's bands, in r²SCAN, touch or overlap only slightly, and that functional can close a real gap."]}, "run_times": {"this_property": ["r²SCAN single point with electric field gradients, 2 runs (6 atoms): 4 s (15×15×15 k-mesh) and 5 s (19×19×19 k-mesh) on 4 vCPUs (AMD EPYC)."]}}